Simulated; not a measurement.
{"formula": "V3CP", "space_group": "Cmcm", "property": "phonon-limited electrical resistivity", "method": {"name": "Harmonic phonons and their coupling to the electrons by linear response in r²SCAN, without spin–orbit coupling, and then the Boltzmann equation, whose result our own script scales to the converged plasma energy", "program": "dft", "known_error": "In our tests it gave 0.35 to 1.6 times the measured resistivities of 37 compounds, and typically 0.85 times."}, "notes": ["The mesh of phonons stands for a supercell 12 Å wide. The electrons' smearing of 0.4 eV, with which the phonons were calculated, can hide a weak charge-density wave. For the sums over the Fermi surface, the phonons and their coupling were interpolated onto a much denser mesh.", "The resistivity that is given without an axis is the inverse of the conductivity's mean over directions, the mean free path is a mean too, and the plasma energy a root mean square.", "Spin fluctuations are left out, and if they are strong here they would add to the resistivity.", "In our tests on 20 superconductors, λ in r²SCAN was typically 1.5 times the value inferred from experiment."], "caution": "Some of these results are doubtful; see the notes after them.", "values": {"resistivity_300K_microohm_cm": 53, "resistivity_by_axis_300K_microohm_cm": {"a": 57, "b": 93, "c": 35}, "resistivity_rise_300K_percent_per_K": 0.42, "resistivity_77K_microohm_cm": 4.7, "resistivity_of_8nm_wire_along_best_of_three_axes_300K_microohm_cm": 42, "current_weighted_mean_free_path_300K_nm": 2.3, "drude_lifetime_300K_fs": 6.9, "electronic_thermal_conductivity_by_wiedemann_franz_300K_W_per_m_K": 14, "plasma_energy_eV": 3.7, "plasma_energy_by_axis_eV": {"a": 3.6, "b": 2.8, "c": 4.5}, "root_mean_square_fermi_speed_1e6_m_per_s": 0.27, "states_of_both_spins_at_fermi_level_per_eV_per_atom": 0.77, "electron_phonon_coupling_lambda": 0.67, "transport_electron_phonon_coupling": 0.76, "phonon_energy_below_which_half_of_the_transport_coupling_lies_meV": 27, "phonon_energy_below_which_half_of_the_resistivity_at_77K_lies_meV": 22}, "structure": {"cell": {"a": 3.108, "b": 9.623, "c": 7.479}, "sites": [["V", "4c", 0, 0.0641, 0.25], ["V", "8f", 0, 0.3648, 0.0551], ["C", "4a", 0, 0, 0], ["P", "4c", 0, 0.746, 0.25]], "relaxed_in": "r²SCAN", "starting_structure": "a calculated one from the Materials Project"}, "ground_state": {"method": "r²SCAN", "program": "dft", "energy_above_hull_meV_per_atom": 11, "magnetic_order": "none"}, "notes_on_the_results": {"notes": ["The density of states is averaged over much less than 0.1 eV, and a mean over that range differs from it.", "In μΩ cm, the resistivity is 1207 times the transport coupling, λ_tr, over the square of the plasma energy in eV, times 0.87 for how fully 300 K excites the phonons, and times 0.89 for the rest: the current favours the states that scatter least, and the bands change within kT of the Fermi level. The rise with temperature and the value at 77 K are by Ziman's formula, which at 77 K lay 10 to 80% above the full Boltzmann equation in our tests.", "The mean free path is so short that a real crystal's resistivity would begin to saturate, below the value given. The wire is a square one along c, the best of three directions at right angles, whose walls scatter every electron diffusely. Wires in other directions may differ: in our two tests on cubic metals, they gave up to 7% more in NiAl, and about twice as much in ReO₃.", "The mean free path isn't scaled to the converged plasma energy, and its convergence with the mesh for the Fermi surface wasn't checked. With an eighth of the points on the mesh for the Fermi surface, the resistivity comes out within 1%, and the wire's differs by under 1%. The full mesh's density of states is within 3% of the converged one. The phonons' own mesh wasn't refined. At q = (0, 0, 0.5), q = (0, 1, 0.5) and q = (0.5, 0.5, 0) in the reciprocal axes of the cell that is given, where a distortion would double the primitive cell, the phonons are merely interpolated, so an instability there could be missed."]}, "run_times": {"this_property": ["r²SCAN single point, 2 runs (10 atoms): 9 s (96 k-points) and 23 s (800 k-points) on 4 vCPUs (Intel Xeon 6975P-C).", "r²SCAN relaxation (10 atoms, 400 k-points, 2 steps): 27 s on 4 vCPUs (Intel Xeon Platinum 8259CL).", "r²SCAN DFPT electron–phonon coupling with its ground state, Boltzmann resistivity and Eliashberg equations (10 atoms, 324 k-points, 12-point q-mesh, 6,144-point fine k- and q-mesh): 3.9 h on 60 vCPUs (Intel Xeon).", "Together these used 237 vCPU-hours."]}}